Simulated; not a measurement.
{"formula": "Eu3Ge5", "space_group": "Cmcm", "property": "plasma frequency and Fermi velocity", "method": {"name": "r²SCAN", "program": "The DFT code and BoltzTraP2 26.3.1", "known_error": "In our tests on 28 metals, its plasma frequencies missed the measured ones by 13% in the median and were mostly too high, most of all in the magnets Fe and FeSn, at 1.7 and 2.6 times the measured."}, "notes": ["BoltzTraP2 interpolated the bands from 660 irreducible k-points. The sums over the Fermi surface are at 300 K, without spin–orbit coupling. The plasma frequency is Drude's, unscreened. All electrons are taken to have one mean free path λ, which isn't calculated. Correlations that make electrons heavier are left out.", "These are the figures of the magnetic order that is given, and can change much with that order.", "The remaining notes are on the crystal's structure and ground state.", "r²SCAN puts Eu's filled 4f levels too high, which narrows the gap of a compound of divalent Eu or closes it, and its volume can be 5% too small.", "r²SCAN can choose the wrong magnetic order in a metal."], "caution": "The crystal's structure or ground state is in some doubt; see the notes after the results.", "structure": {"cell": {"a": 9.686, "b": 7.912, "c": 9.726}, "sites": [["Eu", "4c", 0, 0.153, 0.25], ["Eu", "8e", 0.2941, 0, 0], ["Ge", "4c", 0, 0.5528, 0.25], ["Ge", "8f", 0, 0.1931, 0.5593], ["Ge", "8g", 0.1914, 0.7867, 0.25]], "relaxed_in": "r²SCAN", "starting_structure": "a calculated one from the Materials Project"}, "values": {"plasma_frequency_eV": 1.85, "rms_fermi_velocity_1e5_m_per_s": 2.37, "resistivity_times_mean_free_path_1e-16_ohm_m2": 37.7, "lowest_plasma_frequency_eV": 1.63, "highest_plasma_frequency_eV": 2.04, "resistivity_times_mean_free_path_along_best_axis_1e-16_ohm_m2": 31.9, "resistivity_times_mean_free_path_along_worst_axis_1e-16_ohm_m2": 48.4, "spin_polarisation_of_current_percent": -12}, "ground_state": {"method": "r²SCAN", "program": "dft", "energy_above_hull_meV_per_atom": 0, "magnetic_order": "ferrimagnetic", "kind_of_order_is_decided_in_this_method": false}, "notes_on_the_results": {"notes": ["The plasma frequency is 2.04 eV along c, 1.85 along b and 1.63 along a, with a root mean square of 1.85.", "The resistivity times λ is 31.9 × 10⁻¹⁶ Ω m² along c, 36.2 along b and 48.4 along a, with a harmonic mean of 37.7.", "The mean plasma frequency is 1.23 eV for the majority spin and 1.38 eV for the minority spin, which add in squares. In these sums the two spins have 0.28 and 0.26 states per eV and atom, with root-mean-square velocities of 2.17 and 2.57 × 10⁵ m/s. With one relaxation time, the current's spin polarisation is 12%, in favour of the minority spin.", "The remaining notes are on the crystal's structure and ground state.", "Only estimates put some other structures of this formula higher, so one may still be lower. They rest partly on a stored DFT result in the DFT code's r²SCAN+rVV10, shifted by a fit to the scale of the DFT code's r²SCAN, and partly on a structure that a learned potential relaxed, and DFT didn't.", "The magnetic order is undecided, since the lowest states are too close to rank with confidence."]}, "run_times": {"this_property": ["r²SCAN single point with band energies, 8 runs (16 atoms, 256 k-points, spin-polarised): from 79 s (bands at 42 k-points) to 4.1 min (bands at 320 k-points) on 16 vCPUs (AMD EPYC), summing to 25 min.", "BoltzTraP2, band interpolation and Boltzmann transport, 4 runs (16 atoms, 44 bands): from 6 s (42 irreducible k-points) to 11 s (660 irreducible k-points) on 4 vCPUs (Intel Xeon), summing to 30 s.", "Together these used 6.6 vCPU-hours."]}}